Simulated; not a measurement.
{"property": "core-level binding energies and their shifts (XPS)", "surface": "AlN(10-10), with one OH on each top Al and one H on each top N", "species": "Hf(NMe2)4 (tetrakis(dimethylamido)hafnium), after a reaction on the surface. It is split into C6H18HfN3 (bonded to the surface's O) and C2H7N (with H from the slab, with no bond to the surface). Within the adsorbate 1 Hf–N bond opened. Within the slab 1 O–H bond opened.", "structure_from": "r²SCAN+rVV10 in our DFT code relaxed it, after a search with a learned potential. That search was for the whole adsorbate and met this product on the way, so other products may lie lower, and the barrier to it wasn't calculated. In that functional it lies at -2.54 eV from the clean slab and the free adsorbate.", "series": ["Core levels of the products of the adsorption of Hf(NMe2)4 on AlN(10-10), changing how the surface is ended"], "slab": "The slab was cut from the bulk crystal, with 4 bilayers and the same ending on its back. That and the lowest 2 bilayers are held. The best arrangements from annealing with the learned potential PET-MAD-S were at most 0.01 eV lower in DFT. Here its cell has 48 Al, 52 N, 12 O, 48 H, Hf and 8 C in all, on 0.93 nm², which makes 1.08 of the added species per nm². The clean face is metastable, as a rearranged form of a slab of 132 atoms lies about 1.3 eV lower in r²SCAN+rVV10.", "definition": "A binding energy is the energy that takes one electron out of that atom's core shell, with the other electrons relaxed and the nuclei held, as in the main line of an X-ray photoelectron spectrum (XPS). It counts from the clean face's vacuum level, with the substrate's own lines held where they are on the clean face, as spectra are aligned in practice. A measured spectrum counts from the sample's Fermi level, and so lies several eV lower, so it's the distances between the lines here, the substrate's included, that compare with one. A shift is this line less the other, so that a positive one is a higher binding energy. Its initial-state part is the change in the depth of the shell's Kohn–Sham level without a hole, and its final-state part is the rest, which is negative where the hole is better screened. Satellites, multiplets and vibrations are left out.", "method": "Plane-wave PAW DFT in VASP 6.6.1, in r²SCAN, HSE06 and PBEsol, all on that one structure, with a cutoff of 450 eV, real-space projectors, Gaussian smearing of 0.05 eV, the Γ point, and the Coulomb kernel cut off across the vacuum. The PAW files are Al_GW, N_GW, O, H, Hf_sv_GW and C. Each energy is the difference of two self-consistent total energies, with and without the hole (ΔSCF). The hole is spherical and has no spin, and the rest of the core is frozen. The runs have no spin. The electron leaves the slab. Our own classical correction turns the thin slab, with a hole in every cell, into a thick solid with one hole. It treats the hole as a charge in a layered dielectric (after Komsa and Pasquarello, Phys. Rev. Lett. 110, 095505, 2013), whose permittivity is the slab's own answer to a field in r²SCAN. With a hole the bands' fillings are held, with few or no empty bands, so VASP's warnings of too few bands and of their order are expected. The energy is minimised until a step gains under 3 meV, or for at most 16 steps (twice, if those still gain over 30), in PBEsol from the ground state's orbitals, and then in each other functional from the last one's. That aims at the state which grows out of the ground state, though where the hole pulls an empty level down, electrons can drift into it. Charges are Bader's, from critic2, and count the hole's own. They're only a rough guide to a shift, since a hole makes its atom's basin swell, and the border between two atoms of one element moves easily. So a species' gain of Bader electrons overstates what the hole draws from the slab, most of all where its atom is bonded to the surface. A bond here is a distance within about 0.4 Å of the sum of two covalent radii.", "scale": "The calculation gives only differences, so each functional is made to match one measured line of each element, which no shift depends on: Hf 4f7/2 at 14.2 eV from the Fermi level in hafnium (as given by the X-Ray Data Booklet), with HSE06 made to match r²SCAN on HfCl4 gas instead; N 1s at 405.52 eV in NH3 gas (as given by Jana and Herbert, 2023); C 1s at 290.84 eV in CH4 gas (as given by Wang and Chong, 2025); O 1s at 539.9 eV in H2O gas (as given by Ozaki et al., 2016); Al 2p3/2 at 72.7 eV from the Fermi level in aluminium (as given by Preobrajenski et al., 2021), with HSE06 made to match r²SCAN on AlCl3 gas instead. ", "known_errors": "Our lab check was on OH, water and small molecules on oxides, half of them on TiO₂. r²SCAN missed 14 measured shifts between two lines of one element in one sample by 0.30 eV on average, or 11% of their mean size (HSE06 by 0.31 eV and PBEsol by 0.29 eV), and by 1.1 at most, and had the right sign in 14 of the 14 of 0.2 eV or more. It missed 4 distances between lines of unlike elements by 0.34 eV on average, or 0.16% (HSE06 by 0.26 eV and PBEsol by 0.53 eV), and by 0.5 at most. That met our own marks. It had no case like this one, with such a species on this sort of substrate, so these values' errors may be larger. A transition metal's own line in a compound is less sure: r²SCAN missed 6 measured shifts of Ti, Cr, Fe and Co between gases by 0.45 eV on average, or 18% (HSE06 by 0.30 eV). The scale of Hf and Al is set in a metallic crystal, and carries over to other materials less well. On such scales r²SCAN's binding energies of gases were off from measurements by -0.1 to +0.1 eV for Sn, -1.2 to -0.3 eV for Ti, -1.1 to -0.3 eV for Cr, +0.3 to +0.4 eV for Fe and +0.2 to +0.9 eV for Co (at most 0.3%), and no other element was tested. A distance between such a line and another element's has that error too, and shifts between like compounds should be surer. On the molecules by which we chose the PAW files, r²SCAN's shifts differed on average from those of all-electron PySCF, whose whole core relaxes, by 0.04 eV for Hf (2%; 3 molecules; 0.25 eV in the final-state part alone), 0.04 eV for N (1%; 8 molecules; 0.02 eV in the final-state part alone), 0.05 eV for C (1%; 10 molecules; 0.03 eV in the final-state part alone), 0.03 eV for O (2%; 8 molecules; 0.05 eV in the final-state part alone) and 0.15 eV for Al (6%; 6 molecules; 0.09 eV in the final-state part alone). In tests on a few insulators and semiconductors, a line moved by 0.03 eV on average and 0.16 at most with the holes twice as far apart, at the same coverage (21 holes, in PBEsol); by 0.03 eV on average and 0.10 at most with a thicker slab (9 holes, in PBEsol); by 0.01 eV on average and 0.08 at most with a finer k-mesh (15 holes, in PBEsol); by 0.03 eV on average and 0.13 at most with a cutoff of 600 eV and exact projectors (9 holes, in r²SCAN). Between our thin slabs of one compound, the distance of the substrate's own lines from each other varies by up to about 0.4 eV (0.7 in SrTiO₃). No shift of a surface species from a free molecule was checked against measurements, and such a one also has the error of the face's vacuum level. The lines are for this coverage, and include the field of the species in the other cells. In three PBEsol tests outside metals, a quarter of the coverage moved a line by 0.14 to 0.37 eV, or 14 to 27% of the species' change to the vacuum level. A line also depends on its structure: bonds 0.02 Å shorter moved one molecule's Hf 4f by 0.22 eV.", "substrate": {"about": "Its own lines are of a hole on one atom near the clean slab's middle, which is only 6 Å under its outermost atoms, moved by their initial-state shifts to the mean of that element's atoms there.", "binding_energy_eV": {"Al 2p3/2": {"r²SCAN": 78.35, "HSE06": 78.31, "PBEsol": 78.13}, "N 1s": {"r²SCAN": 401.78, "HSE06": 401.89, "PBEsol": 401.87}}, "electronic_permittivity_in_the_slab's_middle_in_r²SCAN": 4.1, "change_of_the_vacuum_level_from_the_clean_face's_in_r²SCAN_eV": 0.11}, "lines": [{"line": "Hf 4f7/2", "atom": "Hf1", "which_is": "Hf in C8H25HfN4, bonded to 4 N, and to 2 O of the surface", "atoms_like_it_with_itself": 1, "bond_lengths_ang": {"N": [2.07, 2.1, 2.11, 2.61], "surface O": [2.02, 2.39]}, "height_over_the_clean_face's_outermost_heavy_atom_ang": 1.7, "binding_energy_eV": {"r²SCAN": 19.62, "HSE06": 19.63, "PBEsol": 19.25}, "shifts": [{"from": "free Hf(NMe2)4's Hf bonded to 4 N", "eV": {"r²SCAN": -0.58, "HSE06": -0.56, "PBEsol": -0.67}, "initial-state_part_in_r²SCAN_eV": 0.25, "final-state_part_in_r²SCAN_eV": -0.83}], "in_r²SCAN": {"bader_charge_without_and_with_the_hole_e": [2.48, 2.5], "species'_gain_of_bader_electrons_with_the_hole": 0.23, "correction_for_the_hole's_images_already_included_eV": 4.28}}, {"line": "N 1s", "atom": "N2", "which_is": "N in C8H25HfN4, bonded to 2 C and Hf", "atoms_like_it_with_itself": 3, "bond_lengths_ang": {"C": [1.44, 1.45], "Hf": [2.1]}, "height_over_the_clean_face's_outermost_heavy_atom_ang": 2.7, "binding_energy_eV": {"r²SCAN": 401.66, "HSE06": 401.7, "PBEsol": 401.8}, "shifts": [{"from": "the substrate's own line", "eV": {"r²SCAN": -0.13, "HSE06": -0.19, "PBEsol": -0.07}, "initial-state_part_in_r²SCAN_eV": -0.74, "final-state_part_in_r²SCAN_eV": 0.61}, {"from": "free Hf(NMe2)4's N bonded to 2 C and Hf", "eV": {"r²SCAN": -1.3, "HSE06": -1.3, "PBEsol": -1.33}, "initial-state_part_in_r²SCAN_eV": -0.49, "final-state_part_in_r²SCAN_eV": -0.81}], "in_r²SCAN": {"bader_charge_without_and_with_the_hole_e": [-1.3, -1.21], "species'_gain_of_bader_electrons_with_the_hole": 0.13, "range_of_the_like_atoms'_initial-state_shifts_from_this_one_eV": [-0.01, 0.18], "correction_for_the_hole's_images_already_included_eV": 4.33}}, {"line": "C 1s", "atom": "C3", "which_is": "C in C8H25HfN4, bonded to 3 H and N", "atoms_like_it_with_itself": 8, "bond_lengths_ang": {"H": [1.09, 1.1, 1.1], "N": [1.45]}, "height_over_the_clean_face's_outermost_heavy_atom_ang": 4.4, "binding_energy_eV": {"r²SCAN": 289.89, "HSE06": 289.91, "PBEsol": 289.84}, "shifts": [{"from": "free Hf(NMe2)4's C bonded to 3 H and N (the mean of 8 such atoms, at 290.92 eV in r²SCAN, which lie from 290.85 to 290.98)", "eV": {"r²SCAN": -1.02, "HSE06": -1.03, "PBEsol": -1.05}, "initial-state_part_in_r²SCAN_eV": -0.18, "final-state_part_in_r²SCAN_eV": -0.84}], "in_r²SCAN": {"bader_charge_without_and_with_the_hole_e": [0.41, -0.74], "species'_gain_of_bader_electrons_with_the_hole": 0.12, "range_of_the_like_atoms'_initial-state_shifts_from_this_one_eV": [-0.28, 0.42], "correction_for_the_hole's_images_already_included_eV": 4.58}}, {"line": "N 1s", "atom": "N4", "which_is": "N in C8H25HfN4, bonded to H, 2 C and Hf", "atoms_like_it_with_itself": 1, "bond_lengths_ang": {"H": [1.02], "C": [1.47, 1.47], "Hf": [2.61]}, "height_over_the_clean_face's_outermost_heavy_atom_ang": 1.9, "binding_energy_eV": {"r²SCAN": 404.19, "HSE06": 404.26, "PBEsol": 404.18}, "shifts": [{"from": "the substrate's own line", "eV": {"r²SCAN": 2.41, "HSE06": 2.37, "PBEsol": 2.31}, "initial-state_part_in_r²SCAN_eV": 1.28, "final-state_part_in_r²SCAN_eV": 1.13}, {"from": "free Hf(NMe2)4's N bonded to 2 C and Hf", "eV": {"r²SCAN": 1.23, "HSE06": 1.26, "PBEsol": 1.05}, "initial-state_part_in_r²SCAN_eV": 1.53, "final-state_part_in_r²SCAN_eV": -0.3}], "in_r²SCAN": {"bader_charge_without_and_with_the_hole_e": [-1.14, -1.17], "species'_gain_of_bader_electrons_with_the_hole": 0.09, "correction_for_the_hole's_images_already_included_eV": 4.26}}, {"line": "O 1s", "atom": "O5", "which_is": "surface O bonded to Al, and to Hf of the species", "atoms_like_it_with_itself": 1, "bond_lengths_ang": {"Al": [1.7], "species Hf": [2.02]}, "height_over_the_clean_face's_outermost_heavy_atom_ang": 0.0, "binding_energy_eV": {"r²SCAN": 534.07, "HSE06": 534.03, "PBEsol": 534.13}, "in_r²SCAN": {"bader_charge_without_and_with_the_hole_e": [-1.48, -0.85], "correction_for_the_hole's_images_already_included_eV": 4.09}}, {"line": "O 1s", "atom": "O6", "which_is": "surface O bonded to H and Al, and to Hf of the species", "atoms_like_it_with_itself": 1, "bond_lengths_ang": {"H": [0.97], "Al": [1.76], "species Hf": [2.39]}, "hydrogen_bonds": ["accepted from N, 2.15 Å from the H", "donated to O, 2.18 Å from the H"], "height_over_the_clean_face's_outermost_heavy_atom_ang": 0.0, "binding_energy_eV": {"r²SCAN": 536.58, "HSE06": 536.56, "PBEsol": 536.49}, "in_r²SCAN": {"bader_charge_without_and_with_the_hole_e": [-1.46, -0.89], "correction_for_the_hole's_images_already_included_eV": 4.07}}], "agreement_of_the_functionals": {"shifts_whose_sign_they_agree_on": 5, "shifts_whose_sign_they_disagree_on": 0, "other_shifts_within_0.1_eV_of_zero_in_one_or_more": 1, "their_mean_span": "0.10 eV, or 9% of the shifts' mean size"}, "clean_face's_top_atoms'_binding_energies_in_r²SCAN_eV": ["O bonded to H and Al, 0.0 Å deep: 536.44", "N bonded to H and 3 Al, 1.7 Å deep: 402.84", "N bonded to 4 Al, 2.6 Å deep: 401.86"], "structure": {"about": "In Å, with z along the outward normal. The atoms with lines are numbered, and the rest of the species and the slab's nearest atoms follow.", "cell_ang": [[10.556, 0.0, 0.0], [-4.685, 8.773, 0.0], [0.0, 0.0, 28.0]], "atoms": ["Hf1 0.00 0.00 0.00", "N2 1.84 -0.20 0.99", "C3 -1.45 -0.22 2.75", "N4 0.15 -2.60 0.19", "O5 -1.00 -0.58 -1.66", "O6 1.57 0.56 -1.72", "H 0.77 -3.02 -0.50", "C 0.63 -3.05 1.51", "C -1.18 -3.19 -0.04", "H -0.01 -2.61 2.28", "H 0.58 -4.14 1.60", "H 1.65 -2.72 1.67", "H -1.15 -4.28 -0.04", "H -1.59 -2.82 -0.98", "H -1.85 -2.85 0.76", "C -1.24 2.79 0.78", "N -0.11 2.10 0.19", "C 1.04 2.97 0.22", "H -1.38 3.79 0.32", "H -2.17 2.23 0.66", "H -1.10 2.97 1.86", "H 1.96 2.44 -0.04", "H 1.20 3.40 1.22", "H 0.95 3.83 -0.47", "N -1.58 -0.27 1.31", "C -2.97 -0.27 0.92", "H -0.40 -0.22 3.04", "H -1.93 -1.09 3.23", "H -1.92 0.68 3.17", "H -3.06 -0.18 -0.17", "H -3.50 -1.19 1.24", "H -3.53 0.56 1.37", "C 2.17 0.59 2.16", "C 2.99 -0.93 0.54", "H 1.33 1.23 2.45", "H 2.42 -0.04 3.03", "H 3.03 1.25 1.99", "H 2.74 -1.62 -0.27", "H 3.80 -0.26 0.17", "H 3.46 -1.53 1.34", "H 2.36 0.92 -1.28", "Al -1.42 -0.24 -3.27", "Al 1.28 1.18 -3.34", "H 2.22 6.88 -0.98", "H -2.78 3.86 -1.21", "H -0.17 -2.58 -2.47", "H -0.23 5.44 -1.17", "H 2.55 -1.19 -2.48", "H 0.19 3.14 -2.42", "H 4.87 2.42 -1.13", "H 2.93 4.66 -2.44", "O -0.96 5.08 -1.69", "O -3.60 3.62 -1.66", "O 1.75 6.44 -1.68", "O 4.18 2.05 -1.69", "H -2.51 1.75 -2.44", "N 0.01 -2.96 -3.41", "N 0.19 -0.03 -4.27", "N 2.74 -1.51 -3.44", "N -2.34 1.42 -3.40", "N 2.92 1.44 -4.24", "H 5.26 0.29 -2.46", "N 0.40 2.86 -3.38", "N -2.55 -1.48 -4.20"]}, "run_times": ["the ground state of a slab in VASP, in PBEsol and then r²SCAN and then HSE06, with its answer to a field (169 atoms): 1,896 s on 16 vCPUs (Intel Xeon).", "a core hole of a slab in VASP, in PBEsol and then r²SCAN and then HSE06, 6 runs (169 atoms): 680 to 1,364 s each on 16 vCPUs (AMD EPYC, Intel Xeon)."]}